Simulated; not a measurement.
{"formula": "Sr2ZnSi2O7", "space_group": "P-42_1m", "property": "piezoelectric response", "method": {"name": "r²SCAN, from the Berry phases and stresses of strained cells, the Born charges and the vibrations at Γ, at 0 K", "program": "dft", "known_error": "In our tests of r²SCAN on three crystals like wurtzite, d₃₃ was 2 to 20% from the measured one, and a soft crystal's coefficients, or those whose electrons' and atoms' parts largely cancel, can be much further off."}, "notes": ["The coefficients are the independent ones of one domain, in Voigt's notation, with x along a and y in the plane of a and b. e is for a held strain, and d for a free crystal.", "The remaining notes are on the crystal's structure and ground state.", "The gap in r²SCAN is typically 20 to 30% too narrow, by our tests."], "caution": "Some of these results are doubtful; see the notes after them.", "values": {"largest_longitudinal_e_C_per_m2": 0.01, "largest_longitudinal_d_pC_per_N": 0.2, "largest_shear_d_pC_per_N": 1.7, "size_of_hydrostatic_d_pC_per_N": 0.0, "largest_longitudinal_g_mV_m_per_N": 3.0, "largest_thickness_coupling_k2_percent": 0.0, "largest_shear_thickness_coupling_k2_percent": 0.1, "largest_clamped_film_e31f_C_per_m2": 0.1, "largest_harvesting_figure_GPa": 0.2, "e_C_per_m2": {"e14": 0.06, "e36": -0.1}, "d_pC_per_N": {"d14": 1.4, "d36": -1.7}, "elastic_constants_GPa": {"C11": 164, "C12": 78.9, "C13": 61.5, "C33": 153, "C44": 43.5, "C66": 57.3}}, "structure": {"cell": {"a": 8.002, "c": 5.169}, "sites": [["Sr", "4e", 0.1655, 0.6655, 0.4931], ["Zn", "2a", 0, 0, 0], ["Si", "4e", 0.3613, 0.8613, 0.0529], ["O", "2c", 0, 0.5, 0.8393], ["O", "4e", 0.3603, 0.8603, 0.7432], ["O", "8f", 0.0799, 0.1903, 0.8012]], "relaxed_in": "r²SCAN", "starting_structure": "a calculated one from the Materials Project"}, "ground_state": {"method": "r²SCAN", "program": "dft", "energy_above_hull_meV_per_atom": 0, "magnetic_order": "none"}, "notes_on_the_results": {"notes": ["The longitudinal e is largest in size along (x, y, z) = (0.58, 0.58, 0.58), at +0.01 C/m². Of that, +0.09 comes from the electrons with the atoms held, and −0.08 from the atoms' shifts, to which the vibration at 900 cm⁻¹ (56% O and 44% Si, by kinetic energy) gives −0.16.", "A plate's most nearly longitudinal thickness vibration has a coupling k² of under 0.1%, however the plate is cut. A shear thickness vibration's k² is up to 0.1%, with the normal along the lattice's [110]. Its motion is along (x, y, z) = (0.00, 0.00, 1.00), with an e of 0.06 C/m² in size and a stiffness at zero field of 43.5 GPa. The static permittivity along that normal is 8.8.", "In a film that its substrate holds in the plane, the transverse coefficient e₃₁,f, which is the charge on its faces for a stretch in the plane, is up to 0.10 C/m² in size, with the film's normal along c. With that normal, e₃₁,f is −0.10 C/m² for a stretch along (x, y, z) = (0.71, 0.71, 0.00), against +0.10 for one across that. Of the −0.10, +0.07 comes from the electrons with the atoms held, and −0.17 from the atoms' shifts, to which the vibration at 225 cm⁻¹ (46% Sr, 33% O and 14% Si, by kinetic energy) gives −0.25. The harvesting figure e₃₁,f²/ε is up to 0.2 GPa, with the normal along c, where the film's relative permittivity is 6.9.", "In size, the largest longitudinal d is 0.2 pC/N, along (x, y, z) = (0.58, 0.58, 0.58). The largest voltage coefficient g of a plate with electrodes on its faces, which is d over the free crystal's permittivity, both along its normal, is 3.0 mV m/N, along (x, y, z) = (0.56, 0.56, 0.61). The largest shear coefficient of any cut is 1.7 pC/N in size, with the field along c, and the shear in the plane normal to the field. The crystal isn't polar, so an equal pressure on all sides gives no polarisation.", "The electrons' and the atoms' parts largely cancel, so e and the figures that follow from it are rough."]}, "run_times": {"this_property": ["r²SCAN DFPT Γ-point phonons, permittivity and Born charges with their ground state (24 atoms, 24 k-points, further k-points of its own for the field's response): 2.5 min on 4 vCPUs (Intel Xeon 6975P-C).", "r²SCAN single point with Berry-phase polarisation, 5 runs (24 atoms, 45 k-points): 48 s to 2.0 min each on 4 vCPUs, summing to 6.6 min.", "Together these used 36 vCPU-minutes."]}}